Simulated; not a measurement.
{"formula": "MnFePt2", "space_group": "Cmmm", "property": "magnetic ground state among collinear orders", "method": {"name": "r²SCAN", "program": "dft", "known_error": "On metals of V to Ni other than oxides and halides in our tests, it told rightly whether a magnet has a net moment or is an antiferromagnet in 82 of 96, made strong magnets' net moments 14% too large on average, and gave moments to 13 of 22 that have no magnetic order. Its competing phases and elements may have used any of our builds. Put on one zero, their energies agreed within 0.13 meV per atom in nine of ten, but about one magnetic run in fifty ended in another state."}, "notes": ["The moments are spins alone, and a site's is that within a sphere whose radius is about 0.4 of its atom's shortest bond.", "The values with spin–orbit coupling rest on a further run, with no atom moved and the spins started along c. All the others leave it out.", "r²SCAN puts the magnetic metals Cr, Fe and Co too low in energy beside many of their compounds, so one that has been made can seem unstable, most of all where that element is among its competing phases.", "Plain r²SCAN's moments in the antiferromagnetic metals that we tested were about right where the measured ones are large, but 1 to 2 μB too high where those are about 2 μB or less. Plain r²SCAN also gives moments, small or large, to many metals that have no magnetic order."], "caution": "Some of these results are doubtful; see the notes after them.", "structure": {"cell": {"a": 5.615, "b": 7.268, "c": 2.804}, "sites": [["Mn", "2a", 0, 0, 0], ["Fe", "2b", 0.5, 0, 0], ["Pt", "4f", 0.25, 0.25, 0.5]], "relaxed_in": "r²SCAN", "starting_structure": "a calculated one from the Alexandria database"}, "values": {"magnetic_order": "antiferromagnetic", "kind_of_order_is_decided_in_this_method": true, "net_moment_μB_per_formula_unit": 0.0, "site_moments_μB": {"Mn": [3.98, -3.98], "Fe": [3.35, -3.35]}, "with_spin_orbit": {"sizes_of_spin_moments_μB": {"Mn": 3.97, "Fe": 3.34}}, "without_it_on_the_same_k_points": {"sizes_of_spin_moments_μB": {"Mn": 3.98, "Fe": 3.36}}, "list_of_orders": [{"order": "the ground state's order (spins opposed in all of the Mn–Mn pairs at 2.82 Å, all of the Fe–Fe pairs at 2.82 Å, all of the Fe–Mn pairs at 2.85 Å and all at 3.60 Å)", "energy_meV_per_magnetic_atom": -83}, {"order": "spins opposed in none of the Mn–Mn pairs at 2.82 Å, none of the Fe–Fe pairs at 2.82 Å, all of the Fe–Mn pairs at 2.85 Å and none at 3.60 Å", "energy_meV_per_magnetic_atom": -79}, {"order": "spins opposed in all of the Mn–Mn pairs at 2.82 Å, all of the Fe–Fe pairs at 2.82 Å, none of the Fe–Mn pairs at 2.85 Å and none at 3.60 Å", "energy_meV_per_magnetic_atom": -63}, {"order": "parallel spins", "energy_meV_per_magnetic_atom": 0}, {"order": "Fe opposed to Mn (spins opposed in none of the Mn–Mn pairs at 2.82 Å, none of the Fe–Fe pairs at 2.82 Å, all of the Fe–Mn pairs at 2.85 Å and all at 3.60 Å)", "energy_meV_per_magnetic_atom": 126}]}, "ground_state": {"method": "r²SCAN", "program": "dft", "energy_above_hull_meV_per_atom": 33}, "notes_on_the_results": {"notes": ["By their coarse meshes of k-points, the list's energies can be several meV off.", "Another structure of this formula, one from the Materials Project in space group P4/mmm, lies 15 meV per atom below the crystal.", "Spins are opposed in all of the Fe–Fe pairs at 2.80 Å and in all of the Mn–Mn pairs at 2.80 Å.", "This is the lowest state found from 12 collinear starts. The list's distances and energies, per Mn or Fe atom, are from rougher runs with fewer k-points, on the structure relaxed from parallel spins. With the two compared states relaxed and with the full k-points, this state lies 90 meV per Mn or Fe atom below parallel spins. The list leaves out further states, from −46 up."]}}